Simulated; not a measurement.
{"formula": "Y2GeS", "space_group": "R-3m", "property": "relaxed structure and formation energy", "method": {"name": "r²SCAN", "program": "dft", "known_error": "On compounds other than oxides and halides in our tests, it missed measured formation enthalpies by 0.06 eV per atom and volumes by 1.6% on average. Its competing phases and elements may have used any of our builds. Put on one zero, their energies agreed within 0.13 meV per atom in nine of ten, but about one magnetic run in fifty ended in another state."}, "notes": ["A learned potential took the relaxation's first steps, and DFT finished it. No distortion of lower symmetry was looked for, except any that an order of spins or orbitals brings, so the crystal may be unstable against one.", "The hull is built from a list of measured and predicted phases of these elements, in the same method. Most of those were relaxed by a learned potential and then loosely by DFT, which in a few left the potential's cell as it was.", "In our tests the cohesive energies of 22 transition metals missed by 0.4 eV per atom on average, and a compound carries its elements' errors in proportion.", "The states at the Fermi level are averaged over about 0.1 eV.", "The formation energy is relative to hcp Y (ferromagnetic in r²SCAN, unlike the real metal; the moments lower that metal by about 40 meV per Y atom), diamond Ge and orthorhombic S₈."], "values": {"formation_energy_eV_per_atom": -1.693, "energy_above_hull_meV_per_atom": 36, "cohesive_energy_eV_per_atom": 5.46, "band_gap_eV": 0.0, "states_at_fermi_level_per_eV_per_atom": 0.17, "unenhanced_sommerfeld_coefficient_mJ_per_K2_per_mol_of_atoms": 0.41, "density_g_per_cm3": 4.97, "volume_Å3_per_atom": 23.62, "magnetic_order": "none", "dimensions_of_bonding": 3, "is_polar": false, "nearest_neighbours_Å": {"Y–Ge": 2.85, "Y–S": 2.88}, "neighbours": {"Y": "3 Ge at 2.85 Å and 3 S at 2.88 Å", "Ge": "6 Y at 2.85 Å [octahedron]", "S": "6 Y at 2.88 Å [SY₆ octahedron]"}, "lowest_mixture_of_other_formulas": [{"formula": "Y3GeS2", "space_group": "Immm", "share_of_atoms": 0.75, "formation_energy_eV_per_atom": -1.944, "structure_is_by_analogy": true}, {"formula": "YGe", "space_group": "Cmcm", "share_of_atoms": 0.25, "formation_energy_eV_per_atom": -0.977, "structure_is_from": "the Materials Project"}], "energy_above_that_mixture_meV_per_atom": 10}, "structure": {"cell": {"a": 4.055, "c": 19.905}, "sites": [["Y", "6c", 0, 0, 0.2513], ["Ge", "3a", 0, 0, 0], ["S", "3b", 0, 0, 0.5]], "relaxed_in": "r²SCAN", "before_relaxation": {"source": "a calculated one from the Alexandria database", "space_group": "R-3m", "cell": {"a": 4.05, "c": 19.971}, "sites": [["Y", "6c", 0, 0, 0.2503], ["Ge", "3a", 0, 0, 0], ["S", "3b", 0, 0, 0.5]]}}, "notes_on_the_results": {"notes": ["Through its 3 S, Y shares edges with 3 Y, and corners with 9 Y (Y–S–Y 89 to 180°). That count leaves out Ge.", "The crystal lies 36 meV per atom above another structure of this formula, one from Alexandria in space group I4_1/amd. That structure has a formation energy of −1.729 eV per atom and 23.5 Å³ per atom, and is listed with 8 atoms in its primitive cell. On its own mesh of k-points, that structure's gap is zero in r²SCAN.", "No lower state came from starting with parallel spins.", "Its electrons could fill whole bands, but these overlap the next by at least 0.76 eV."]}, "run_times": {"relaxation_and_ground_state": ["The learned potential PET-MAD, first guess at the structure, which DFT may not use (4 atoms): 18 s on 4 vCPUs (AMD EPYC).", "r²SCAN single point, 4 runs (4 atoms): from 6 s (392 k-points, light settings) to 13 s (392 k-points, spin-polarised, light settings) on 4 vCPUs (Intel Xeon), summing to 37 s.", "r²SCAN relaxation (4 atoms, 500 k-points, 5 steps): 12 s on 4 vCPUs (Intel Xeon).", "r²SCAN relaxation (4 atoms, 2,048 k-points, 5 steps): 29 s on 16 vCPUs (Intel Xeon).", "r²SCAN single point with band energies (4 atoms, 500 k-points, bands at 213 k-points): 16 s on 4 vCPUs (Intel Xeon).", "Together these used 13 vCPU-minutes."]}}